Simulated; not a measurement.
{"formula": "Ni3PtSi2", "space_group": "P4mm", "property": "relaxed structure and formation energy", "method": {"name": "r²SCAN", "program": "dft", "known_error": "On alloys and other crystals with few anions or none in our tests, it missed measured formation enthalpies by 0.05 eV per atom and volumes by 1.5% on average. Its competing phases and elements may have used any of our builds. Put on one zero, their energies agreed within 0.13 meV per atom in nine of ten, but about one magnetic run in fifty ended in another state."}, "notes": ["A learned potential took the relaxation's first steps, and DFT finished it. No distortion of lower symmetry was looked for, except any that an order of spins or orbitals brings, so the crystal may be unstable against one.", "The values with spin–orbit coupling rest on a further run, with no atom moved. All the others leave it out.", "The hull is built from a list of measured and predicted phases of these elements, in the same method. Most of those were relaxed by a learned potential and then loosely by DFT, which in a few left the potential's cell as it was.", "In our tests the cohesive energies of 22 transition metals missed by 0.4 eV per atom on average, and a compound carries its elements' errors in proportion.", "The states at the Fermi level are averaged over about 0.1 eV.", "A label such as Ni1 counts that element's sites, in the structure's order.", "The formation energy is relative to ferromagnetic fcc Ni, fcc Pt and diamond Si.", "Our list of phases has no other structure of this formula, so none was compared."], "structure": {"cell": {"a": 3.483, "c": 5.94}, "sites": [["Ni", "1a", 0, 0, 0], ["Ni", "2c", 0.5, 0, 0.3572], ["Pt", "1b", 0.5, 0.5, 0.7273], ["Si", "1a", 0, 0, 0.6158], ["Si", "1b", 0.5, 0.5, 0.1147]], "relaxed_in": "r²SCAN", "before_relaxation": {"source": "a calculated one from the Open Quantum Materials Database", "space_group": "P4mm", "cell": {"a": 3.506, "c": 6.01}, "sites": [["Ni", "1a", 0, 0, 0], ["Ni", "2c", 0.5, 0, 0.3576], ["Pt", "1b", 0.5, 0.5, 0.728], ["Si", "1a", 0, 0, 0.6171], ["Si", "1b", 0.5, 0.5, 0.1151]]}}, "values": {"formation_energy_eV_per_atom": -0.562, "energy_above_hull_meV_per_atom": 30, "cohesive_energy_eV_per_atom": 5.39, "band_gap_eV": 0.0, "states_at_fermi_level_per_eV_per_atom": 0.16, "unenhanced_sommerfeld_coefficient_mJ_per_K2_per_mol_of_atoms": 0.39, "density_g_per_cm3": 9.85, "volume_Å3_per_atom": 12.01, "magnetic_order": "none", "formation_energy_with_spin_orbit_eV_per_atom": -0.552, "band_gap_with_spin_orbit_eV": 0.0, "states_at_fermi_level_with_spin_orbit_per_eV_per_atom": 0.17, "dimensions_of_bonding": 3, "is_polar": true, "nearest_neighbours_Å": {"Ni–Si": 2.26, "Pt–Si": 2.3}, "neighbours": {"Ni1": "5 Si (1 at 2.28 and 4 at 2.56 Å), 4 Ni at 2.74 Å and 4 Pt at 2.95 Å", "Ni2": "4 Si (2 at 2.26 and 2 at 2.32 Å), 6 Ni (4 at 2.46 and 2 at 2.74 Å) and 2 Pt at 2.80 Å [cuboctahedron]", "Pt": "5 Si (1 at 2.30 and 4 at 2.55 Å) and 8 Ni (4 at 2.80 and 4 at 2.95 Å)", "Si1": "5 Ni (1 at 2.28 and 4 at 2.32 Å) and 4 Pt at 2.55 Å", "Si2": "8 Ni (4 at 2.26 and 4 at 2.56 Å) and 1 Pt at 2.30 Å"}, "shortest_distances_of_other_pairs_Å": {"Pt–Pt": 3.48, "Si–Si": 3.48}, "lowest_mixture_of_other_formulas": [{"formula": "Ni2Si", "space_group": "Pnma", "share_of_atoms": 0.5, "formation_energy_eV_per_atom": -0.529, "structure_is_from": "the Materials Project"}, {"formula": "NiPtSi", "space_group": "P4/nmm", "share_of_atoms": 0.5, "formation_energy_eV_per_atom": -0.656, "structure_is_from": "OQMD"}], "energy_above_that_mixture_meV_per_atom": 30}, "notes_on_the_results": {"notes": ["The relaxed crystal is itself among the listed phases, one from OQMD.", "No lower state came from starting with parallel spins.", "Its electrons could fill whole bands, but these overlap the next by at least 1.94 eV."]}, "run_times": {"relaxation_and_ground_state": ["The learned potential PET-OMat, first guess at the structure, which DFT may not use (6 atoms): 9 s on 4 vCPUs (AMD EPYC).", "r²SCAN single point, 5 runs (6 atoms): from 6 s (392 k-points, light settings) to 15 s (1,210 k-points) on 4 vCPUs (AMD EPYC), summing to 52 s.", "r²SCAN relaxation (6 atoms, 486 k-points, 5 steps): 14 s on 4 vCPUs (AMD EPYC).", "r²SCAN relaxation (6 atoms, 1,210 k-points, 4 steps): 8 s on 16 vCPUs (AMD EPYC).", "r²SCAN single point with band energies (6 atoms, 640 k-points, bands at 270 k-points): 18 s on 4 vCPUs (AMD EPYC).", "r²SCAN single point with density of states (6 atoms, 405 k-points, 3,240-point k-mesh for the density of states): 16 s on 4 vCPUs (AMD EPYC).", "r²SCAN+SOC single point with density of states (6 atoms, 405 k-points, 3,240-point k-mesh for the density of states): 21 s on 16 vCPUs (AMD EPYC).", "Together these used 15 vCPU-minutes."]}}